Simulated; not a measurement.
{"formula": "Gd2Mo3O12", "space_group": "Pba2", "property": "band gap", "method": {"name": "HSE06, without phonons or spin–orbit coupling", "program": "dft"}, "notes": ["HSE06 with spin–orbit coupling isn't set up here for magnets.", "Coordinates of k are in the reciprocal axes of the conventional cell.", "The remaining notes are on the crystal's structure and ground state.", "A real form can lie above another if it is made at high pressure or temperature. DFT can also misrank two forms, as r²SCAN puts rutile above anatase, and hcp Co above bcc.", "r²SCAN can choose the wrong magnetic order, or give one to a crystal that really has none."], "caution": "The crystal's structure or ground state is in some doubt; see the notes after the results.", "values": {"band_gap_eV": 5.1, "gap_type": "indirect, but nearly direct", "valence_top_at": "zone-boundary point k = (0.5, 0, 0)", "conduction_bottom_at": "Γ", "least_direct_gap_eV": 5.11, "least_direct_gap_at": "Γ", "band_gap_with_spin_orbit_eV": null}, "structure": {"cell": {"a": 10.443, "b": 10.404, "c": 10.712}, "sites": [["Gd", "4c", 0.0049, 0.1889, 0], ["Gd", "4c", 0.1886, 0.4924, 0.4744], ["Mo", "4c", 0.0123, 0.2056, 0.3808], ["Mo", "4c", 0.2069, 0.5031, 0.0944], ["Mo", "4c", 0.2426, 0.7419, 0.7376], ["O", "4c", 0.0058, 0.6288, 0.4261], ["O", "4c", 0.0108, 0.1924, 0.2178], ["O", "4c", 0.117, 0.384, 0.0178], ["O", "4c", 0.125, 0.8165, 0.8308], ["O", "4c", 0.1282, 0.9934, 0.0464], ["O", "4c", 0.1121, 0.8859, 0.4461], ["O", "4c", 0.1442, 0.1696, 0.8371], ["O", "4c", 0.1544, 0.6587, 0.057], ["O", "4c", 0.1644, 0.1568, 0.4323], ["O", "4c", 0.1709, 0.623, 0.6439], ["O", "4c", 0.1822, 0.3548, 0.6393], ["O", "4c", 0.1959, 0.4775, 0.2559]], "relaxed_in": "r²SCAN", "starting_structure": "a measured one from the Crystallography Open Database"}, "ground_state": {"method": "r²SCAN", "program": "dft", "energy_above_hull_meV_per_atom": 9, "band_gap_eV": 4.03, "magnetic_order": "antiferromagnetic", "kind_of_order_is_decided_in_this_method": false}, "notes_on_the_results": {"notes": ["The remaining notes are on the crystal's structure and ground state.", "The crystal lies 9 meV per atom above another structure of this formula, a measured one (COD 4002087) in space group C2/c.", "The magnetic order is undecided, since the lowest states are too close to rank with confidence."], "on_the_method": {"known_error": "In our tests on 35 oxides of early transition metals to which it gave over 4 eV, HSE06's gap was always wider than the measured one, mostly an edge of absorption, by 1.0 eV on average."}}, "run_times": {"this_property": ["HSE06 single point with band energies (68 atoms, 4 k-points, bands at 2 k-points, spin-polarised): 3.1 min on 32 vCPUs (AMD EPYC)."]}}